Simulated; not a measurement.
{"series": "N in place of O, in a stack of monoclinic HfO₂(001) between TaC(001) electrodes, by its depth", "what_changes": "its depth", "about": "These values are gathered from the members' own records, and the series may have further members that aren't given here. A pair of members is compared in the methods that have both. The methods disagree on it if two put it in opposite orders, each by more than any stated margin, and it's otherwise too close to tell if one is within that margin. Signs are counted likewise. A percentage is null where the mean size is within the margin. Agreement between methods doesn't show that they're right.", "quantities": [{"quantity": "the formation energy at the electrode's Fermi level, with atoms from their elements, in eV", "methods_and_checks": ["Plane-wave PAW DFT, with waves that fade out about a cutoff of 510 eV and end at 561, a shifted 2×2×1 k-mesh and 0.2 eV of Gaussian smearing, extrapolated to none. The meta-GGA r²SCAN relaxed all the atoms, and so did the screened hybrid HSE06 for a defect that was put over 3.5 Å into the oxide. The other values, with the meta-GGA LAK's and the GGA PBEsol's, are single points on r²SCAN's structures. Each functional's last run had a search for lower electronic states, and a free spin unless a note says otherwise. A hybrid gives the oxide the widest gap of these, and is the least suited to the metal. Against 10 measured barriers for electrons, in stacks with stoichiometric interfaces, HSE06 was 1.34 eV off on average (42% of their size), mostly too low. That failed our check, as it did no better between like cases than predicting no change. Against 8 measured barriers for electrons, in stacks with oxidised interfaces, HSE06 was 0.80 eV off on average (25% of their size), mostly too low. That failed our check, as it did no better between like cases than predicting no change. A defect's shift of the barrier had the measured sign in 9 of 9 cases in HSE06, as a median over sites, though 7 of those medians were under 0.1 eV. No formation energy or size of a shift was checked. The cell is neutral, so any charge on the defect comes from the electrodes, whose Fermi level sets it. Every value is for this cell's 7.5 × 10¹³ defects per cm², with no correction to a lone defect. Inside the oxide that density favours smaller charges, lowers a positive defect's levels and raises a negative one's. No value has vibrations or temperature. The electrode has drawn O outwards, so that the oxide's outer layers are rebuilt and have O vacancies of their own. "], "members": [{"member": "2.1 Å from the electrode's outer plane at interface 1, where O133 had two Hf and one Ta", "note": "The barrier's shift is this form's, and not the defect's in general. In r²SCAN another form, in which no atom has left its site, is 0.02 eV higher, and at this cell's density shifts it by +0.03 eV instead of +0.35. So the bands' shifts may include about that much of the stack's own rearrangement.", "HSE06": 3.09, "LAK": 2.96, "r²SCAN": 3.05, "PBEsol": 3.12}, {"member": "9.1 Å from the electrode's outer plane at interface 1, in the monoclinic HfO₂, where O214 had three Hf", "note": "Its charge state is −1 in HSE06, LAK and r²SCAN.", "HSE06": 3.01, "LAK": 2.9, "r²SCAN": 2.97}], "agreement": {"margin": 0.05, "all methods": {"on_each_member's_sign": {"agree": 2, "disagree": 0}, "on_each_pair's_order": {"agree": 1, "disagree": 0}}, "LAK against HSE06": {"on_each_member's_sign": {"agree": 2, "disagree": 0}, "on_each_pair's_order": {"agree": 1, "disagree": 0}, "mean_difference": -0.12, "mean_absolute_difference_as_percent_of_the_mean_size": 3.9, "mean_absolute_difference_in_changes_between_members_as_percent_of_their_mean_size": 25.0}, "r²SCAN against HSE06": {"on_each_member's_sign": {"agree": 2, "disagree": 0}, "on_each_pair's_order": {"agree": 1, "disagree": 0}, "mean_difference": -0.04, "mean_absolute_difference_as_percent_of_the_mean_size": 1.3, "mean_absolute_difference_in_changes_between_members_as_percent_of_their_mean_size": 0.0}}}]}